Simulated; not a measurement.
{"subject": "Diffusion of one C adatom on Nb(110)", "series": ["Adatoms on Nb(110), in which the adatom changes", "C adatoms on metals' bcc (110) faces, in which the substrate's metal changes"], "substrate": "The cell has Nb₆₄ and one adatom, in 11.41 × 11.41 Å at 109°, and is 22.5 Å high. It was cut from the bcc crystal (a = 3.294 Å in r²SCAN+rVV10), with close-packed rows along x, and its lowest 32 atoms are held. The clean slab was relaxed in each semilocal method, also from one random shake, which found nothing lower by over 0.02 eV. No other reconstruction was tried, whatever the real face does.", "method": {"r²SCAN+rVV10": "Plane-wave PAW in the DFT code, with a cutoff of 450 eV (the middle of a smooth one), 3 × 3 k-points centred on Γ, Gaussian smearing of 0.15 eV extrapolated to zero, and a dipole correction. Sites and saddles were run without spin, unless a test of each found a lower magnetic state. Each site and saddle is converged to 0.03 eV/Å on DFT's own forces, and each saddle's DFT curvature along its path is negative or nearly zero, unless a doubt says otherwise. Forces had an SCF tolerance of 1e-6 eV an atom, which is looser than the default. Each energy had the default, and the program's search for lower electronic states.", "PBEsol": "Converged in the same way at its own lattice constant (-0.7%), with a cutoff of 420 eV. Its points began at r²SCAN+rVV10's, and it had no search of its own for other sites or paths.", "RPBE": "Converged in the same way at its own lattice constant (+1.1%), with a cutoff of 420 eV. Its points began at r²SCAN+rVV10's, and it had no search of its own for other sites or paths.", "search": "The learned potential PET-MAD-S v1.6.0, corrected to this case's 17 r²SCAN+rVV10 points, proposed the structures. From 6 unlike places it found 1 site and traced 2 paths between sites. Exchange with the surface's atoms isn't covered. Every energy here is DFT's, but which sites a saddle joins, and the stability of each point in other directions, rest on that corrected potential.", "left_out": "The energies have no zero-point or thermal part, and no spin–orbit coupling. The cell is neutral, and the surface has no defects but those named."}, "known_errors": ["Against 87 measured barriers on flat faces, mostly of metals, r²SCAN+rVV10's median error is 26% (0.08 eV), more often too high than too low, which misses our mark of 20%. Between cases that share an adatom or a substrate and differ by over 0.1 eV, it has the right order in 169 of 186 pairs, with a mean error of 47% of the mean difference. The measurements have errors too, and those of different laboratories sometimes differ severalfold. On the 67 that all three have, the median errors are 25% in r²SCAN+rVV10, 26% in PBEsol and 19% in RPBE.", "Against 26 measured adsorption energies of metal atoms, nearly all on metals, r²SCAN+rVV10's median error is 26% (0.53 eV; always guessing the measured median gives 15%), and it binds too strongly in 21. That misses our mark of 10%.", "A harder search from other starts, begun on another potential, was made for 24 random cases of this sort. It changed none of 31 barriers by over 0.03 eV, and 2 more had a value in only one of the searches. Rearranged structures are only met by chance, and it met one over 0.1 eV below the usual search's lowest in 1 of those cases. In one its lowest site was 1.6 eV (20%) higher.", "In 15 random cases on flat metals, two more layers with a finer k-mesh and more vacuum changed barriers by a mean of 0.01 eV (2% of their mean size) and at most 0.03 eV, and adsorption energies by a mean of 0.04 eV (1% or less of their mean size) and at most 0.14 eV. In 1 case the larger cell gave no barrier. In one more the two cells' lowest sites were unlike structures, 2.8 eV apart.", "In 11 random cases on flat metals, a wider cell changed barriers by a mean of 0.01 eV (3% of their mean size) and at most 0.07 eV, and adsorption energies by a mean of 0.04 eV (1% of their mean size) and at most 0.11 eV. In one more the two cells' lowest sites were unlike structures, 1.1 eV apart."], "meanings": "An adsorption energy is from the clean slab and the free atom, and is negative where the atom binds. A barrier for hopping is the highest saddle on the lowest route that was found from the adatom's lowest site to a copy of it, less that site's energy. A structure counts as rearranged, and not as a site, if an atom of the slab has left its place, or if the adatom lies over 2 Å below where it would touch the slab from above (by covalent radii).", "doubts": ["Some of these results are doubtful; see the notes after them."], "energies_eV": {"barrier for hopping, in the easiest direction": {"r²SCAN+rVV10": 1.748, "PBEsol": 1.815, "RPBE": 1.634}, "adsorption energy": {"r²SCAN+rVV10": -8.513, "PBEsol": -8.923, "RPBE": -8.033}, "adsorption energy in the rearranged structure": {"r²SCAN+rVV10": -8.587}}, "agreement_between_methods": ["The barrier for hopping spans 0.181 eV among these 3 methods, or 10% of their mean size.", "The adsorption energy spans 0.890 eV among these 3 methods, or 10% of their mean size.", "They agree on the sign of each energy that more than one of them gives."], "routes_in_r²SCAN+rVV10": {"barrier for hopping, in the easiest direction": "Routes of this height span the whole plane. On the corrected potential one of them has 1 move, of 2.9 Å, and advances by (2.9, 0.0) Å."}, "sites_and_saddles_in_r²SCAN+rVV10": {"lowest site": {"place": "a long bridge (the lattice's own site)", "nearest_neighbours_A": "2 Nb at 2.05, 2 Nb at 2.21, 1 Nb at 2.40", "height_over_the_clean_slab's_outermost_atom_A": 0.25, "most_displaced_atom_of_the_slab": "Nb, by 0.42 Å", "adatom's_Bader_charge_e": -1.72, "adatom's_Hirshfeld_moment_muB": 0.0, "change_in_the_work_function_eV": 0.0, "atoms_around_the_adatom_A": "C 0.00 0.00 0.00; Nb -1.18 -1.67 -0.14; Nb 1.18 1.67 -0.14; Nb -1.79 1.27 -0.26; Nb 1.79 -1.27 -0.26; Nb 0.00 0.00 -2.40; Nb -0.93 2.69 -2.46; Nb 2.85 0.02 -2.46; Nb 0.93 -2.69 -2.46; Nb -2.85 -0.02 -2.46; Nb -0.03 4.13 -0.23; Nb 3.91 1.35 -0.23; Nb -3.91 -1.35 -0.23; Nb 0.03 -4.14 -0.23"}, "saddle of the hop": {"energy_over_the_lowest_site_eV": 1.748, "place": "a short bridge", "nearest_neighbours_A": "2 Nb at 1.97", "height_over_the_clean_slab's_outermost_atom_A": 1.14, "most_displaced_atom_of_the_slab": "Nb, by 0.22 Å", "adatom's_Bader_charge_e": -1.36, "adatom's_Hirshfeld_moment_muB": 0.0, "change_in_the_work_function_eV": 0.08, "adatom's_rough_share_of_the_motion_along_the_path": 0.87, "atoms_around_the_adatom_A": "C 0.00 0.00 0.00; Nb -0.61 1.51 -1.11; Nb 0.61 -1.51 -1.11; Nb -2.25 -1.28 -1.03; Nb 2.25 1.28 -1.03; Nb -1.43 -0.01 -3.36; Nb 1.43 0.01 -3.36; Nb 3.44 -1.41 -1.13; Nb -3.44 1.41 -1.13"}, "rearranged structure": {"energy_over_the_lowest_site_eV": -0.074, "place": "beneath the surface", "nearest_neighbours_A": "1 Nb at 2.02, 1 Nb at 2.11, 2 Nb at 2.20, 2 Nb at 2.24", "height_over_the_clean_slab's_outermost_atom_A": -0.9, "most_displaced_atom_of_the_slab": "Nb, by 0.68 Å", "adatom's_Bader_charge_e": -1.88, "adatom's_Hirshfeld_moment_muB": 0.0, "change_in_the_work_function_eV": -0.08, "atoms_around_the_adatom_A": "C 0.00 0.00 0.00; Nb 1.17 -0.83 1.43; Nb -1.22 0.86 -1.49; Nb -0.12 2.01 0.88; Nb -1.93 -0.56 0.88; Nb 1.76 0.68 -1.21; Nb -0.06 -1.88 -1.21; Nb -1.02 -3.31 0.93; Nb 2.78 2.07 0.93; Nb 2.78 -1.96 -1.31; Nb 0.83 3.43 -1.32; Nb -2.96 -1.93 -1.32; Nb 0.82 -0.58 -3.66; Nb -3.06 2.16 0.93; Nb 1.88 -3.39 0.93; Nb 3.82 -0.64 0.93"}}, "clean_surface": {"work_function_eV": {"r²SCAN+rVV10": 4.67, "PBEsol": 4.6, "RPBE": 4.35}, "top_layer's_d_band_centre_from_the_Fermi_level_eV": {"r²SCAN+rVV10": {"Nb": 0.98}}}, "free_atom": {"moment_muB": {"r²SCAN+rVV10": 2.0, "PBEsol": 2.0, "RPBE": 2.0}}, "notes_on_the_results": {"doubts": ["The search met a structure in which the atom has gone beneath the surface, or displaced or reacted with its atoms, and which is 0.07 eV lower in r²SCAN+rVV10. So any barriers are those of a metastable adatom, and the barrier to that structure, which wasn't calculated, may be lower.", "In r²SCAN+rVV10 a path between sites that is lower than the hop leads down into a rearranged structure, on the corrected potential. It wasn't counted as a hop, so the atom may well sink or react before it hops, and no rates are given."]}, "run_times": ["r²SCAN+rVV10 relaxation of a bulk metal in the DFT code (1 atoms): 10 s on 8 vCPUs (AMD EPYC).", "r²SCAN+rVV10 relaxation of a clean slab (64 atoms): 424 s on 16 vCPUs (AMD EPYC).", "search for sites and paths on the learned potential PET-MAD-S v1.6.0 (65 atoms): 128 s on 8 vCPUs (AMD EPYC).", "r²SCAN+rVV10 single points that steer the search in the DFT code, 3 runs (65 atoms): 10 to 17 s each on one H100.", "search for sites and paths on the learned potential PET-MAD-S v1.6.0, corrected to the DFT points so far, 3 runs (65 atoms): 232 to 443 s each on 8 vCPUs (AMD EPYC).", "r²SCAN+rVV10 points that settle a minimum, and its search for lower states, in the DFT code, 2 runs (65 atoms): 53 s each on one H100.", "r²SCAN+rVV10 points that settle a saddle, and its search for lower states, in the DFT code (65 atoms): 58 s on one H100.", "r²SCAN+rVV10 single point of a clean slab, with the search for lower states, in the DFT code (64 atoms): 1,320 s on 16 vCPUs (Intel Xeon).", "r²SCAN+rVV10 states of a free atom in the DFT code (1 atoms): 32 s on 8 vCPUs (AMD EPYC).", "r²SCAN+rVV10 single points for the adatom's vibrations in the DFT code, 2 runs (65 atoms): 21 to 39 s each on one H100.", "PBEsol relaxation of a bulk metal in the DFT code (1 atoms): 8 s on 8 vCPUs (AMD EPYC).", "PBEsol relaxation of a clean slab, 2 runs (64 atoms): 22 to 318 s each on 16 vCPUs (AMD EPYC).", "PBEsol single point of a clean slab, with the search for lower states, in the DFT code (64 atoms): 333 s on 16 vCPUs (AMD EPYC).", "PBEsol states of a free atom in the DFT code (1 atoms): 39 s on 8 vCPUs (AMD EPYC).", "PBEsol points that settle a minimum, and its search for lower states, in the DFT code (65 atoms): 39 s on one H100.", "PBEsol points that settle a saddle, and its search for lower states, in the DFT code (65 atoms): 45 s on one H100.", "RPBE relaxation of a bulk metal in the DFT code (1 atoms): 8 s on 8 vCPUs (AMD EPYC).", "RPBE relaxation of a clean slab, 2 runs (64 atoms): 37 to 348 s each on 16 vCPUs (AMD EPYC).", "RPBE single point of a clean slab, with the search for lower states, in the DFT code (64 atoms): 356 s on 16 vCPUs (AMD EPYC).", "RPBE states of a free atom in the DFT code (1 atoms): 84 s on 8 vCPUs (AMD EPYC 9755).", "RPBE points that settle a minimum, and its search for lower states, in the DFT code (65 atoms): 28 s on one H100.", "RPBE points that settle a saddle, and its search for lower states, in the DFT code (65 atoms): 42 s on one H100."]}